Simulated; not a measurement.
{"series": "Core levels of the products of the adsorption of HNMe2 on hydroxylated SiO₂", "what_changes": "its form and face", "about": "These values are gathered from the members' own records, and the series may have further members that aren't given here. A pair of members is compared in the methods that have both. The methods disagree on it if two put it in opposite orders, each by more than any stated margin, and it's otherwise too close to tell if one is within that margin. Signs are counted likewise. A percentage is null where the mean size is within the margin. Agreement between methods doesn't show that they're right.", "quantities": [{"quantity": "N 1s binding energy from the clean face's vacuum level, in eV", "methods_and_checks": ["Plane-wave PAW DFT in VASP 6.6.1, as the difference of total energies with and without a core hole, corrected on a surface for the hole's periodic images. Each functional takes the same structure, which r²SCAN+rVV10 in our DFT code relaxed, mostly from a learned potential's proposal. Each element's binding energies are tied to one measured line, so the functionals' agreement on their size shows little, and it's their changes between members that test them. The runs have a frozen core, and on our test molecules r²SCAN's 2p shifts of Al, Si, P and S were on average 6 to 7% larger than all-electron PySCF's, by up to 0.6 eV, and some metals' were off by as large a share or more. A small shift whose initial- and final-state parts nearly cancel can be off by a larger one. A member with unlike atoms of an element gives the sort that its note names. Unless the quantity names an element, that atom can be of another element from one member to the next, as the one that binds comes first. Outside metals each face has its own zero, its vacuum level, so a change of binding energy between faces includes that of their potentials, and spectra wouldn't show it as it stands. Members can differ in their site and coverage, and their own records have the known errors."], "members": [{"member": "α-quartz SiO₂(10-10) with 7.6 vicinal silanols per nm²", "note": "1s of N in C2H8N (which has no bond to the surface), bonded to 2 H and 2 C; its sort is unchecked against measurements", "r²SCAN": 407.08, "HSE06": 407.16, "PBEsol": 407.08}, {"member": "amorphous SiO₂ with 4.1 OH per nm²", "note": "1s of N in C2H8N (which has no bond to the surface), bonded to 2 H and 2 C; its sort is unchecked against measurements", "r²SCAN": 406.92, "HSE06": 407.0, "PBEsol": 406.95}], "agreement": {"margin": 0.1, "all methods": {"on_each_member's_sign": {"agree": 2, "disagree": 0}, "on_each_pair's_order": {"agree": 1, "disagree": 0}}, "HSE06 against r²SCAN": {"on_each_member's_sign": {"agree": 2, "disagree": 0}, "on_each_pair's_order": {"agree": 1, "disagree": 0}, "mean_difference": 0.08, "mean_absolute_difference_as_percent_of_the_mean_size": 0.0, "mean_absolute_difference_in_changes_between_members_as_percent_of_their_mean_size": 0.0}, "PBEsol against r²SCAN": {"on_each_member's_sign": {"agree": 2, "disagree": 0}, "on_each_pair's_order": {"agree": 1, "disagree": 0}, "mean_difference": 0.015, "mean_absolute_difference_as_percent_of_the_mean_size": 0.0, "mean_absolute_difference_in_changes_between_members_as_percent_of_their_mean_size": 18.7}}}, {"quantity": "shift from free HNMe2's N bonded to H and 2 C, in eV", "methods_and_checks": ["Plane-wave PAW DFT in VASP 6.6.1, as the difference of total energies with and without a core hole, corrected on a surface for the hole's periodic images. Each functional takes the same structure, which r²SCAN+rVV10 in our DFT code relaxed, mostly from a learned potential's proposal. Each element's binding energies are tied to one measured line, so the functionals' agreement on their size shows little, and it's their changes between members that test them. The runs have a frozen core, and on our test molecules r²SCAN's 2p shifts of Al, Si, P and S were on average 6 to 7% larger than all-electron PySCF's, by up to 0.6 eV, and some metals' were off by as large a share or more. A small shift whose initial- and final-state parts nearly cancel can be off by a larger one. A member with unlike atoms of an element gives the sort that its note names. Unless the quantity names an element, that atom can be of another element from one member to the next, as the one that binds comes first. Outside metals each face has its own zero, its vacuum level, so a change of binding energy between faces includes that of their potentials, and spectra wouldn't show it as it stands. Members can differ in their site and coverage, and their own records have the known errors."], "members": [{"member": "α-quartz SiO₂(10-10) with 7.6 vicinal silanols per nm²", "note": "1s of N in C2H8N (which has no bond to the surface), bonded to 2 H and 2 C; counted from free HNMe2's N bonded to H and 2 C; its sort is unchecked against measurements", "r²SCAN": 2.22, "HSE06": 2.29, "PBEsol": 2.12}, {"member": "amorphous SiO₂ with 4.1 OH per nm²", "note": "1s of N in C2H8N (which has no bond to the surface), bonded to 2 H and 2 C; counted from free HNMe2's N bonded to H and 2 C; its sort is unchecked against measurements", "r²SCAN": 2.06, "HSE06": 2.12, "PBEsol": 1.98}], "agreement": {"margin": 0.1, "all methods": {"on_each_member's_sign": {"agree": 2, "disagree": 0}, "on_each_pair's_order": {"agree": 1, "disagree": 0}}, "HSE06 against r²SCAN": {"on_each_member's_sign": {"agree": 2, "disagree": 0}, "on_each_pair's_order": {"agree": 1, "disagree": 0}, "mean_difference": 0.065, "mean_absolute_difference_as_percent_of_the_mean_size": 3.0, "mean_absolute_difference_in_changes_between_members_as_percent_of_their_mean_size": 6.2}, "PBEsol against r²SCAN": {"on_each_member's_sign": {"agree": 2, "disagree": 0}, "on_each_pair's_order": {"agree": 1, "disagree": 0}, "mean_difference": -0.09, "mean_absolute_difference_as_percent_of_the_mean_size": 4.2, "mean_absolute_difference_in_changes_between_members_as_percent_of_their_mean_size": 12.5}}}, {"quantity": "C 1s binding energy from the clean face's vacuum level, in eV", "methods_and_checks": ["Plane-wave PAW DFT in VASP 6.6.1, as the difference of total energies with and without a core hole, corrected on a surface for the hole's periodic images. Each functional takes the same structure, which r²SCAN+rVV10 in our DFT code relaxed, mostly from a learned potential's proposal. Each element's binding energies are tied to one measured line, so the functionals' agreement on their size shows little, and it's their changes between members that test them. The runs have a frozen core, and on our test molecules r²SCAN's 2p shifts of Al, Si, P and S were on average 6 to 7% larger than all-electron PySCF's, by up to 0.6 eV, and some metals' were off by as large a share or more. A small shift whose initial- and final-state parts nearly cancel can be off by a larger one. A member with unlike atoms of an element gives the sort that its note names. Unless the quantity names an element, that atom can be of another element from one member to the next, as the one that binds comes first. Outside metals each face has its own zero, its vacuum level, so a change of binding energy between faces includes that of their potentials, and spectra wouldn't show it as it stands. Members can differ in their site and coverage, and their own records have the known errors."], "members": [{"member": "α-quartz SiO₂(10-10) with 7.6 vicinal silanols per nm²", "note": "1s of C in C2H8N (which has no bond to the surface), bonded to 3 H and N; its sort is unchecked against measurements", "r²SCAN": 292.6, "HSE06": 292.65, "PBEsol": 292.51}, {"member": "amorphous SiO₂ with 4.1 OH per nm²", "note": "1s of C in C2H8N (which has no bond to the surface), bonded to 3 H and N; its sort is unchecked against measurements", "r²SCAN": 292.2, "HSE06": 292.25, "PBEsol": 292.13}], "agreement": {"margin": 0.1, "all methods": {"on_each_member's_sign": {"agree": 2, "disagree": 0}, "on_each_pair's_order": {"agree": 1, "disagree": 0}}, "HSE06 against r²SCAN": {"on_each_member's_sign": {"agree": 2, "disagree": 0}, "on_each_pair's_order": {"agree": 1, "disagree": 0}, "mean_difference": 0.05, "mean_absolute_difference_as_percent_of_the_mean_size": 0.0, "mean_absolute_difference_in_changes_between_members_as_percent_of_their_mean_size": 0.0}, "PBEsol against r²SCAN": {"on_each_member's_sign": {"agree": 2, "disagree": 0}, "on_each_pair's_order": {"agree": 1, "disagree": 0}, "mean_difference": -0.08, "mean_absolute_difference_as_percent_of_the_mean_size": 0.0, "mean_absolute_difference_in_changes_between_members_as_percent_of_their_mean_size": 5.0}}}, {"quantity": "shift from free HNMe2's C bonded to 3 H and N, in eV", "methods_and_checks": ["Plane-wave PAW DFT in VASP 6.6.1, as the difference of total energies with and without a core hole, corrected on a surface for the hole's periodic images. Each functional takes the same structure, which r²SCAN+rVV10 in our DFT code relaxed, mostly from a learned potential's proposal. Each element's binding energies are tied to one measured line, so the functionals' agreement on their size shows little, and it's their changes between members that test them. The runs have a frozen core, and on our test molecules r²SCAN's 2p shifts of Al, Si, P and S were on average 6 to 7% larger than all-electron PySCF's, by up to 0.6 eV, and some metals' were off by as large a share or more. A small shift whose initial- and final-state parts nearly cancel can be off by a larger one. A member with unlike atoms of an element gives the sort that its note names. Unless the quantity names an element, that atom can be of another element from one member to the next, as the one that binds comes first. Outside metals each face has its own zero, its vacuum level, so a change of binding energy between faces includes that of their potentials, and spectra wouldn't show it as it stands. Members can differ in their site and coverage, and their own records have the known errors."], "members": [{"member": "α-quartz SiO₂(10-10) with 7.6 vicinal silanols per nm²", "note": "1s of C in C2H8N (which has no bond to the surface), bonded to 3 H and N; counted from free HNMe2's C bonded to 3 H and N; its sort is unchecked against measurements", "r²SCAN": 1.2, "HSE06": 1.23, "PBEsol": 1.1}, {"member": "amorphous SiO₂ with 4.1 OH per nm²", "note": "1s of C in C2H8N (which has no bond to the surface), bonded to 3 H and N; counted from free HNMe2's C bonded to 3 H and N; its sort is unchecked against measurements", "r²SCAN": 0.8, "HSE06": 0.83, "PBEsol": 0.72}], "agreement": {"margin": 0.1, "all methods": {"on_each_member's_sign": {"agree": 2, "disagree": 0}, "on_each_pair's_order": {"agree": 1, "disagree": 0}}, "HSE06 against r²SCAN": {"on_each_member's_sign": {"agree": 2, "disagree": 0}, "on_each_pair's_order": {"agree": 1, "disagree": 0}, "mean_difference": 0.03, "mean_absolute_difference_as_percent_of_the_mean_size": 3.0, "mean_absolute_difference_in_changes_between_members_as_percent_of_their_mean_size": 0.0}, "PBEsol against r²SCAN": {"on_each_member's_sign": {"agree": 2, "disagree": 0}, "on_each_pair's_order": {"agree": 1, "disagree": 0}, "mean_difference": -0.09, "mean_absolute_difference_as_percent_of_the_mean_size": 9.0, "mean_absolute_difference_in_changes_between_members_as_percent_of_their_mean_size": 5.0}}}, {"quantity": "shift from the substrate's own line, of a surface atom that the species has changed, in eV", "methods_and_checks": ["Plane-wave PAW DFT in VASP 6.6.1, as the difference of total energies with and without a core hole, corrected on a surface for the hole's periodic images. Each functional takes the same structure, which r²SCAN+rVV10 in our DFT code relaxed, mostly from a learned potential's proposal. Each element's binding energies are tied to one measured line, so the functionals' agreement on their size shows little, and it's their changes between members that test them. The runs have a frozen core, and on our test molecules r²SCAN's 2p shifts of Al, Si, P and S were on average 6 to 7% larger than all-electron PySCF's, by up to 0.6 eV, and some metals' were off by as large a share or more. A small shift whose initial- and final-state parts nearly cancel can be off by a larger one. A member with unlike atoms of an element gives the sort that its note names. Unless the quantity names an element, that atom can be of another element from one member to the next, as the one that binds comes first. Outside metals each face has its own zero, its vacuum level, so a change of binding energy between faces includes that of their potentials, and spectra wouldn't show it as it stands. Members can differ in their site and coverage, and their own records have the known errors."], "members": [{"member": "α-quartz SiO₂(10-10) with 7.6 vicinal silanols per nm²", "note": "1s of surface O bonded to Si; its sort is unchecked against measurements", "r²SCAN": -1.87, "HSE06": -1.91, "PBEsol": -1.75}, {"member": "amorphous SiO₂ with 4.1 OH per nm²", "note": "1s of surface O bonded to Si; its sort is unchecked against measurements", "r²SCAN": -2.08, "HSE06": -2.1, "PBEsol": -1.93}], "agreement": {"margin": 0.1, "all methods": {"on_each_member's_sign": {"agree": 2, "disagree": 0}, "on_each_pair's_order": {"agree": 1, "disagree": 0}}, "HSE06 against r²SCAN": {"on_each_member's_sign": {"agree": 2, "disagree": 0}, "on_each_pair's_order": {"agree": 1, "disagree": 0}, "mean_difference": -0.03, "mean_absolute_difference_as_percent_of_the_mean_size": 1.5, "mean_absolute_difference_in_changes_between_members_as_percent_of_their_mean_size": 9.5}, "PBEsol against r²SCAN": {"on_each_member's_sign": {"agree": 2, "disagree": 0}, "on_each_pair's_order": {"agree": 1, "disagree": 0}, "mean_difference": 0.135, "mean_absolute_difference_as_percent_of_the_mean_size": 6.8, "mean_absolute_difference_in_changes_between_members_as_percent_of_their_mean_size": 14.3}}}]}